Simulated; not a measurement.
{"formula": "C8H24N2O4S", "space_group": "P4_2/nmc", "property": "band gap", "method": {"name": "HSE06, without phonons or spin–orbit coupling, but for the values that name the coupling", "program": "dft", "known_error": "In our tests on crystals of molecules or rare-gas atoms, HSE06's gap was 2 to 4.6 eV narrower than our G₀W₀'s and 3.8 narrower than one measured band gap, though 0.3 above one edge of absorption."}, "structure": {"origin_choice": 2, "cell": {"a": 7.384, "c": 10.864}, "sites": [["C", "8g", 0.25, 0.0851, 0.6396], ["C", "8g", 0.25, 0.085, 0.9803], ["H", "8g", 0.25, 0.5321, 0.5787], ["H", "8g", 0.25, 0.5339, 0.0396], ["H", "16h", 0.0894, 0.1281, 0.1963], ["H", "16h", 0.0915, 0.1286, 0.4235], ["O", "8g", 0.25, 0.5855, 0.329], ["N", "4d", 0.25, 0.25, 0.0601], ["S", "2a", 0.75, 0.25, 0.75]], "relaxed_in": "r²SCAN+rVV10", "starting_structure": "a measured one from the Crystallography Open Database"}, "values": {"band_gap_eV": 5.86, "gap_type": "direct", "valence_top_at": "Γ", "conduction_bottom_at": "Γ", "least_direct_gap_eV": 5.86, "band_gap_with_spin_orbit_eV": 5.86}, "ground_state": {"method": "r²SCAN+rVV10", "program": "dft", "energy_above_hull_meV_per_atom": 127, "band_gap_eV": 4.57, "magnetic_order": "none"}, "notes_on_the_results": {"notes": ["Spin–orbit coupling doesn't change the gap in r²SCAN on this structure, and so is taken not to change HSE06's.", "The remaining notes are on the crystal's structure and ground state.", "Its volume ends 5% smaller than in the measured structure from which it began. The calculation leaves out thermal and zero-point expansion."]}, "run_times": {"this_property": ["HSE06 single point with band energies (78 atoms, 8 k-points, bands at 3 k-points): 16 s on 16 vCPUs (AMD EPYC).", "r²SCAN single point, 2 runs (78 atoms): 5 s (3×3×3 k-mesh) and 7 s (64 k-points) on 16 vCPUs (AMD EPYC).", "r²SCAN single point with band energies, 2 runs (78 atoms, 3×3×3 k-mesh): 8 s (bands at 6 k-points) and 10 s (bands at 29 k-points) on 16 vCPUs (AMD EPYC).", "r²SCAN+SOC single point with band energies (78 atoms, 3×3×3 k-mesh, with a search for the band edges over many further k-points): 20 s on 16 vCPUs (AMD EPYC).", "Together these used 18 vCPU-minutes.", "Of these, the runs added for a study of the band edges with spin–orbit coupling (methods run: r²SCAN, r²SCAN+SOC) used 13 vCPU-minutes.", "A calculation may also rest on runs that weren't added for it."]}}